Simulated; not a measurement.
{"formula": "SnSe", "space_group": "Pnma", "property": "the elastic constants, and the bulk, shear and Young's moduli, in a hybrid", "method": {"name": "small strains in a hybrid, starting from the crystal as relaxed in B3LYP", "program": "dft", "run_in": "B3LYP", "in_general": "The crystal is strained slightly along each independent direction, in the hybrid that relaxed it and its own magnetic order. Each cell's atoms are relaxed on a coarse k-mesh, and r²SCAN's change of stress on a fine one corrects for that, except in a magnetic or correlated insulator, or where a strain nearly closes r²SCAN's gap. The moduli are Hill's means at 0 K. The DFT code relaxes the crystal and each strained cell's atoms, and gives the stresses. Our own scripts combine them and fit the constants."}, "structure": {"cell": {"a": 12.72, "b": 4.174, "c": 5.045}, "sites": [["Sn", "4c", 0.1328, 0.25, 0.1573], ["Se", "4c", 0.3441, 0.25, 0.0201]], "relaxed_in": "B3LYP", "starting_structure": "a calculated one from the Materials Project"}, "values": {"bulk_modulus_in_GPa": null, "shear_modulus_in_GPa": null, "Young's_modulus_in_GPa": null}, "notes_on_the_results": {"notes": ["There are no elastic constants in B3LYP. The strained cells are first relaxed in r²SCAN, from the hybrid's structure. There a strain of about 1% moves atoms by up to 0.18 Å, too far for the stresses to be taken as linear in it. So in that functional, and at that lattice, the crystal is very soft along that motion, or unstable."]}, "run_times": {"this_calculation": ["r²SCAN relaxation in a fixed cell for the elastic constants (8 atoms, 72 k-points, 4 steps): 39 s on 4 vCPUs (AMD EPYC).", "r²SCAN relaxation in a fixed cell for the elastic constants, 6 runs (8 atoms, 72 k-points): from 15 s (4 steps) to 58 s (13 steps) on 16 vCPUs, summing to 3.2 min.", "Together these used 55 vCPU-minutes."]}}